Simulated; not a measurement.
{"formula": "ScZrFeRu", "space_group": "F-43m", "property": "magnetic moments under pressure", "method": {"name": "r²SCAN, from cells of slightly less and more volume with the shape and atoms relaxed, at 0 K", "program": "dft", "known_error": "In our tests of r²SCAN on three strongly magnetic metals, the net moment's fall with pressure was within 12% of the measured one in two of them, but three times too small in YFe₂, and in 29 crystals whose d ln m/d ln V was 1 or more, another meta-GGA found no magnetic order in half, and typically differed by a factor of two in the rest."}, "notes": ["The remaining notes are on the crystal's structure and ground state.", "r²SCAN puts the magnetic metals Cr, Fe and Co too low in energy beside many of their compounds, so one that has been made can seem unstable, most of all where that element is among its competing phases."], "caution": "The crystal's structure or ground state is in some doubt; see the notes after the results.", "values": {"log_moment_slope_with_log_volume": null, "hydrostatic_bulk_modulus_GPa": 154}, "structure": {"cell": {"a": 6.359}, "sites": [["Sc", "4a", 0, 0, 0], ["Zr", "4b", 0.5, 0.5, 0.5], ["Fe", "4c", 0.25, 0.25, 0.25], ["Ru", "4d", 0.75, 0.75, 0.75]], "relaxed_in": "r²SCAN", "starting_structure": "a calculated one from the Alexandria database"}, "ground_state": {"method": "r²SCAN", "program": "dft", "energy_above_hull_meV_per_atom": 158, "magnetic_order": "ferromagnetic", "kind_of_order_is_decided_in_this_method": false}, "notes_on_the_results": {"notes": ["With 2% less and more volume (steps of 0.02 in ln V), and the shape and atoms relaxed, in the same magnetic order, the pressure changes by +3.33 and −2.85 GPa, which is a bulk modulus of 154 GPa.", "The moments are lost when squeezed, so no slope is given. From the squeezed cell to the stretched one, the integral of the spin density's size is 0.000, 0.050 and 0.172 μB per atom.", "The remaining notes are on the crystal's structure and ground state.", "The magnetic order is undecided, since the lowest states are too close to rank with confidence. DFT often gives a metal weak moments that the real one lacks, so this one's may not be real."]}, "run_times": {"this_property": ["r²SCAN relaxation in a fixed cell, 4 runs (4 atoms, 15×15×15 k-mesh, spin-polarised, 1 step): 6 to 22 s each on 16 vCPUs, summing to 48 s."]}}